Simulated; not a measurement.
{"formula": "La3Pt3Ga8", "space_group": "C2/m", "property": "orbital make-up of the electronic states", "method": {"name": "r²SCAN, with Löwdin's projections of the states", "program": "our DFT code", "known_error": "In our tests on 61 crystals, our DFT code and VASP agreed within 0.05 eV on a centre and 1 point on a share nine times in ten, but another choice of orbitals often changes a share by 10 to 60% of itself, and typically moves a centre by 0.1 eV, or by 0.3 for an early metal's d and 0.7 for a metal's p."}, "notes": ["Our DFT code projects the states on free atoms' orbitals, made orthogonal by Löwdin's method, and our own script averages over energy, so counts and shares are approximate.", "A shell's centre is the mean energy of the middle 80% of its filled states, over all its element's atoms, and its marks are the means around their 10% and 90% points. Its count includes its share of the bonds, so a formally empty shell has one too.", "Energies are from the Fermi level, and states are counted down to −12 eV, or −17 for La 5d, Ga 4s and Ga 4p. A shell may have gaps between its marks, so its centre is a mean and needn't be a level. Weight in a distant band can pull a mark far out, and the centre too.", "Densities of states are of both spins, and are converged to about 5%, except beside narrow peaks and in dips. Those at the Fermi level are averaged over about 0.1 eV, so beside a steep edge they take in its tail.", "The rest of the states lies in shells that aren't named, such as most elements' outer s, or in no orbital, as between the atoms. Most metals' empty p shells aren't projected on, so their neighbours' counts and shares take in part of that weight.", "The d shell of La is wide enough to take in part of the neighbours' states, so its weight in the filled states and at the Fermi level can be too high.", "The f shell of La is empty in the free atom, so its count is mixed in from other states, and its weight in the filled states and at the Fermi level depends much on the projection.", "These states are calculated without spin–orbit coupling, which would split Pt 5d."], "structure": {"cell": {"a": 16.111, "b": 4.488, "c": 9.088, "beta": 123.42}, "sites": [["La", "2a", 0, 0, 0], ["La", "4i", 0.29, 0, 0.3016], ["Pt", "2c", 0, 0, 0.5], ["Pt", "4i", 0.3514, 0, 0.9974], ["Ga", "4i", 0.1365, 0, 0.4247], ["Ga", "4i", 0.1556, 0, 0.8738], ["Ga", "4i", 0.3471, 0, 0.7132], ["Ga", "4i", 0.4942, 0, 0.3203]], "relaxed_in": "r²SCAN", "starting_structure": "a calculated one from the Alexandria database"}, "values": {"filled_shells": {"La 5d": {"electrons_per_atom": 2.2, "centre_eV": -2.99, "lower_mark_eV": -7.3, "upper_mark_eV": -0.4}, "La 4f": {"electrons_per_atom": 0.2, "centre_eV": -1.92, "lower_mark_eV": -5.0, "upper_mark_eV": -0.2}, "Pt 5d": {"electrons_per_atom": 8.9, "centre_eV": -3.67, "lower_mark_eV": -5.2, "upper_mark_eV": -2.2}, "Ga 4s": {"electrons_per_atom": 1.1, "centre_eV": -6.57, "lower_mark_eV": -9.2, "upper_mark_eV": -2.1}, "Ga 4p": {"electrons_per_atom": 2.0, "centre_eV": -3.25, "lower_mark_eV": -7.5, "upper_mark_eV": -0.6}}, "states_at_the_fermi_level_per_eV_per_atom": 0.39, "mean_states_per_eV_per_atom_in_ranges_from_the_fermi_level": {"−1.5 to 0 eV": 0.43, "−0.3 to 0 eV": 0.4, "0 to 0.3 eV": 0.38, "0 to 1.5 eV": 0.45}, "shares_at_the_fermi_level_percent": {"Ga 4p": 42, "La 5d": 29, "Pt 5d": 11, "Ga 4s": 7, "La 4f": 5, "the rest": 6}, "states_at_the_fermi_level_per_eV_per_atom_of_its_element": {"La 5d": 0.53, "La 4f": 0.089, "Pt 5d": 0.21, "Ga 4s": 0.045, "Ga 4p": 0.28}}, "ground_state": {"method": "r²SCAN", "program": "our DFT code", "energy_above_hull_meV_per_atom": 91, "magnetic_order": "none"}, "notes_on_the_results": {"notes": ["Within 1.5 eV of the Fermi level the density of states, per eV and atom and averaged over about 0.1 eV, is highest (0.58) at the lower end of that range. Within 1.5 eV of the Fermi level it is lowest (0.29) at +0.55 eV."]}, "run_times": {"this_property": ["Our DFT code, r²SCAN single point with density of states (14 atoms, 9×9×9 k-mesh, 16×16×16 k-mesh for the density of states): 25 min on 16 vCPUs (Intel Xeon)."]}}